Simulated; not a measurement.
{"formula": "EuThV2O8", "space_group": "I-4m2", "property": "relaxed structure and formation energy", "method": {"name": "r²SCAN", "program": "our DFT code", "known_error": "On oxides and halides in our tests, it missed measured formation enthalpies by 0.07 eV per atom and volumes by 1% on average. Its competing phases and elements may have used any of our builds. Put on one zero, their energies agreed within 0.13 meV per atom in nine of ten, but about one magnetic run in fifty ended in another state."}, "notes": ["A learned potential took the relaxation's first steps, and DFT finished it. No distortion of lower symmetry was looked for, except any that an order of spins or orbitals brings, so the crystal may be unstable against one.", "The values with spin–orbit coupling rest on a further run, with no atom moved and the spins started along c. All the others leave it out. In our tests on ThN and ThTe, the coupling raised the formation energy by 0.01 eV per atom in our DFT code, but by 0.06 and 0.03 in VASP.", "The hull is built from a list of measured and predicted phases of these elements, in the same method. Most of those were relaxed by a learned potential and then loosely by DFT, which in a few left the potential's cell as it was.", "In our tests the cohesive energies of 22 transition metals missed by 0.4 eV per atom on average, and a compound carries its elements' errors in proportion.", "In our tests the cohesive energies of Th to Cm missed by up to 1 eV per atom.", "A label such as V1 counts that element's sites, in the structure's order.", "Our list of phases has no other structure of this formula, so none was compared.", "r²SCAN can make the volume of a compound of divalent Eu 5% too small.", "Thorium has no stable isotope, so this crystal is radioactive.", "r²SCAN can choose the wrong magnetic order in a metal."], "caution": "Some of these results are doubtful; see the notes after them.", "structure": {"cell": {"a": 7.353, "c": 6.466}, "sites": [["Eu", "2a", 0, 0, 0], ["Th", "2c", 0, 0.5, 0.25], ["V", "2b", 0, 0, 0.5], ["V", "2d", 0, 0.5, 0.75], ["O", "8i", 0.1845, 0, 0.6644], ["O", "8i", 0.3238, 0, 0.0756]], "relaxed_in": "r²SCAN", "before_relaxation": {"source": "a calculated one, made by putting other elements into a structure from the Materials Project or the Crystallography Open Database and relaxing it with the learned potential PET-OMat", "space_group": "I-4m2", "cell": {"a": 7.421, "c": 6.555}, "sites": [["Eu", "2a", 0, 0, 0], ["Th", "2c", 0, 0.5, 0.25], ["V", "2b", 0, 0, 0.5], ["V", "2d", 0, 0.5, 0.75], ["O", "8i", 0.1853, 0, 0.6663], ["O", "8i", 0.3235, 0, 0.0722]]}}, "values": {"formation_energy_eV_per_atom": -3.248, "energy_above_hull_meV_per_atom": 0, "cohesive_energy_eV_per_atom": 6.6, "band_gap_eV": 0.0, "states_at_fermi_level_per_eV_per_atom": null, "unenhanced_sommerfeld_coefficient_mJ_per_K2_per_mol_of_atoms": null, "density_g_per_cm3": 5.83, "volume_Å3_per_atom": 14.57, "magnetic_order": "ferromagnetic", "kind_of_order_is_decided_in_this_method": true, "net_moment_μB_per_formula_unit": 7.0, "formation_energy_with_spin_orbit_eV_per_atom": -3.251, "band_gap_with_spin_orbit_eV": 0.0, "states_at_fermi_level_with_spin_orbit_per_eV_per_atom": null, "dimensions_of_bonding": 3, "is_polar": false, "nearest_neighbours_Å": {"V–O": 1.72, "Th–O": 2.38, "Eu–O": 2.43}, "neighbours": {"Eu": "8 O (4 at 2.43 and 4 at 2.56 Å)", "Th": "8 O (4 at 2.38 and 4 at 2.47 Å) [distorted ThO₈ triangular dodecahedron]", "V1": "4 O at 1.72 Å [VO₄ tetrahedron, angles 104 to 112°]", "V2": "4 O at 1.72 Å [VO₄ tetrahedron, angles 98 to 116°]", "O1": "1 V at 1.72 Å, 1 Th at 2.38 Å and 1 Eu at 2.56 Å", "O2": "1 V at 1.72 Å, 1 Eu at 2.43 Å and 1 Th at 2.47 Å"}, "shortest_distances_of_other_pairs_Å": {"Eu–V": 3.23, "Th–V": 3.23}, "lowest_mixture_of_other_formulas": [{"formula": "EuVO4", "space_group": "I4_1/amd", "share_of_atoms": 0.5, "formation_energy_eV_per_atom": -2.981, "structure_is_from": "the Materials Project"}, {"formula": "ThO2", "space_group": "Fm-3m", "share_of_atoms": 0.25, "formation_energy_eV_per_atom": -4.194, "structure_is_from": "the Materials Project"}, {"formula": "VO2", "space_group": "C2/m", "share_of_atoms": 0.25, "formation_energy_eV_per_atom": -2.638, "structure_is_from": "our own calculations"}], "energy_above_that_mixture_meV_per_atom": -50}, "notes_on_the_results": {"notes": ["Through its 8 O, Eu shares edges with 4 Th and 2 V, and corners with 4 V. Through its 8 O, Th shares edges with 4 Eu and 2 V, and corners with 4 V. Through its 4 O, V1 shares edges with 2 Eu, and corners with 4 Th. Through its 4 O, V2 shares edges with 2 Th, and corners with 4 Eu.", "The formation energy is relative to distorted bcc Eu (antiferromagnetic in r²SCAN), fcc Th, bcc V and O₂ molecules.", "The relaxed crystal is itself among the listed phases, one built by analogy with a form of CaCeV₂O₈.", "It has no gap, as the valence and conduction bands overlap, by at least 0.14 eV. r²SCAN puts europium's filled 4f states too high, which often closes a gap, and then makes its magnetic order unreliable. In that functional the crystal's electrons nearly fill whole bands, so the real one may well be a semiconductor.", "With spin–orbit coupling it has no gap, as the valence and conduction bands, of both spins together, overlap by at least 0.06 eV. Without it there is none, as they overlap by at least 0.14 eV. The two overlaps come from different k-points, so a change in them needn't all be the coupling's.", "No value is given for the states at the Fermi level or the Sommerfeld coefficient, since the states vary too steeply with energy there for an average to describe them."]}, "run_times": {"relaxation_and_ground_state": ["Our DFT code, r²SCAN single point, 12 runs (12 atoms, spin-polarised): from 24 s to 46 s (both of those: 5×5×5 k-mesh, light settings) on 4 vCPUs, summing to 6.2 min.", "Our DFT code, r²SCAN single point, 11 runs (spin-polarised): from 25 s (24 atoms, 96 k-points, light settings) to 1.7 min (48 atoms, 128 k-points) on 16 vCPUs, summing to 8.3 min.", "Our DFT code, r²SCAN relaxation, 4 runs (spin-polarised): from 18 s (12 atoms, 6×6×6 k-mesh, 6 steps) to 2.4 min (48 atoms, 64 k-points, 5 steps) on 16 vCPUs, summing to 3.3 min.", "Our DFT code, r²SCAN single point with band energies, 4 runs (12 atoms, 8×8×8 k-mesh, spin-polarised): from 22 s (bands at 146 k-points) to 57 s (bands at 426 k-points) on 16 vCPUs, summing to 2.2 min.", "Our DFT code, r²SCAN single point with density of states (12 atoms, 5×5×5 k-mesh, 10×10×10 k-mesh for the density of states, spin-polarised): 13 s on 16 vCPUs (AMD EPYC).", "Our DFT code, r²SCAN+SOC single point with density of states (12 atoms, 5×5×5 k-mesh, 10×10×10 k-mesh for the density of states): 42 s on 16 vCPUs (AMD EPYC).", "Our DFT code, r²SCAN+SOC single point with band energies (12 atoms, 5×5×5 k-mesh, bands at 13 k-points): 19 s on 16 vCPUs (AMD EPYC).", "Together these used 4.4 vCPU-hours."]}}